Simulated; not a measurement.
{"material": "Nb(110) on WSi₂(001) (molybdenum disilicide structure)", "family": "metal films on ceramics with which they would react", "design": {"metal": "Nb(110)", "substrate": "WSi2(001)"}, "interface": "Nb(110) on WSi₂(001) (molybdenum disilicide structure)", "metal_structure": "bcc", "model": "A clean film on a clean face, at 0 K. It is strained to a common cell with at least six of its atoms to a layer, and never to a smaller one or a multiple of that, even where the two lattices match, so it usually meets the face at many different sites. The work of adhesion is the work to part them, or twice the metal's surface energy if that is less. The contact angle follows from it by the Young–Dupré equation.", "method": "r²SCAN+rVV10 with PAW at 450 eV, in the DFT code. The learned potential PET-MAD searched for the face's reconstruction and the film's placing, and DFT relaxed the lowest that it found, with the ceramic's lower half held and the film's outer layers rigid. There is no dipole correction. Each material's crystal and surface energy, and an insulator's band edges, were calculated once beforehand, and aren't among this design's timed runs.", "check_against_measurements": {"summary": "This method failed its check. On 45 pairs that would react, changes in the work of adhesion were 1.3 J/m² from those of liquid drops, mostly read at second hand, where 0.45 was allowed and predicting none gives 0.94. Under half of the large changes had the right sign. The drops' works were divided by 0.78, for temperature. A real drop lies on the products of its reaction, while this film lies on the unreacted crystal. The angle was not scored, and the height and any barrier are unchecked.", "properties": {}}, "work_of_adhesion_J_per_m2": 4.48, "work_to_part_J_per_m2": 4.48, "work_to_part_before_sides_relax_J_per_m2": 5.0, "work_to_part_by_PET_MAD_J_per_m2": 3.57, "given_back_as_sides_relax_J_per_m2": {"film": 0.31, "ceramic": 0.21}, "contact_angle_degrees": 36, "metal_surface_energy_J_per_m2": 2.48, "ceramic_surface_energy_mean_of_both_faces_J_per_m2": 2.97, "first_layer_above_highest_ceramic_atom_angstrom": 1.94, "first_layer_to_nearest_ceramic_atom": {"Nb–Si": {"least_angstrom": 2.45, "mean_angstrom": 2.53, "film_atoms": 12, "film_atoms_near_the_least": 12, "near_means_within_angstrom": 0.35}, "Nb–W": {"least_angstrom": 3.3, "mean_angstrom": 3.53, "film_atoms": 12, "film_atoms_near_the_least": 11, "near_means_within_angstrom": 0.35}}, "in_the_top_angstrom_of_a_cell_of_the_bare_face": "1 Si", "area_angstrom2": 92.5, "film_principal_strains": [0.0088, -0.0052], "angle_as_laid_between_film_shortest_in_plane_bond_and_face_shortest_repeat_degrees": 21.8, "k_mesh": [4, 2, 1], "crystals": ["WSi₂ is indexed in I4/mmm, with a = 3.205 Å, c = 7.796 Å, as DFT relaxed it. It started from the Crystallography Open Database's entry 1532195, which PET-MAD relaxed first."], "structure_relaxed_by_PET_MAD": {"cell_angstrom": [[3.205, 6.411, 0.0], [-12.822, 3.205, 0.0], [0.0, 0.0, 30.441]], "elements": ["Si", "Si", "Si", "Si", "Si", "Si", "Si", "Si", "Si", "W", "W", "W", "W", "W", "W", "W", "W", "W", "Si", "Si", "Si", "Si", "Si", "Si", "Si", "Si", "Si", "Si", "Si", "Si", "Si", "Si", "Si", "Si", "Si", "Si", "W", "W", "W", "W", "W", "W", "W", "W", "W", "Si", "Si", "Si", "Si", "Si", "Si", "Si", "Si", "Si", "Si", "Si", "Si", "Si", "Si", "Si", "Si", "Si", "Si", "W", "W", "W", "W", "W", "W", "W", "W", "W", "Si", "Si", "Si", "Si", "Si", "Si", "Si", "Si", "Si", "Nb", "Nb", "Nb", "Nb", "Nb", "Nb", "Nb", "Nb", "Nb", "Nb", "Nb", "Nb", "Nb", "Nb", "Nb", "Nb", "Nb", "Nb", "Nb", "Nb", "Nb", "Nb", "Nb", "Nb", "Nb", "Nb", "Nb", "Nb", "Nb", "Nb", "Nb", "Nb", "Nb", "Nb", "Nb", "Nb", "Nb", "Nb", "Nb", "Nb", "Nb", "Nb", "Nb", "Nb", "Nb", "Nb", "Nb", "Nb"], "positions_angstrom": [[-8.014, 4.808, 5.5], [-8.014, 8.013, 5.5], [-4.808, 4.808, 5.5], [-4.808, 8.013, 5.5], [-1.603, 4.808, 5.5], [-4.808, 1.603, 5.5], [-11.219, 4.808, 5.5], [1.602, 4.808, 5.5], [-1.603, 1.603, 5.5], [-9.616, 3.206, 6.761], [-9.616, 6.411, 6.761], [-6.411, 3.206, 6.761], [-6.411, 6.411, 6.761], [-3.206, 3.206, 6.761], [-3.206, 6.411, 6.761], [-0.0, 0.0, 6.761], [-0.0, 3.206, 6.761], [-0.0, 6.411, 6.761], [-8.014, 4.808, 8.028], [-8.014, 8.014, 8.028], [-4.808, 4.808, 8.028], [-4.808, 8.014, 8.028], [-1.603, 4.808, 8.028], [-4.808, 1.603, 8.028], [-11.219, 4.808, 8.028], [1.603, 4.808, 8.028], [-1.603, 1.603, 8.028], [-9.616, 3.206, 9.328], [-9.616, 6.411, 9.328], [-6.411, 3.206, 9.328], [-6.411, 6.411, 9.328], [-3.205, 3.206, 9.328], [-3.205, 6.411, 9.328], [0.0, 0.0, 9.328], [0.0, 3.206, 9.328], [0.0, 6.411, 9.328], [-8.014, 4.808, 10.631], [-8.014, 8.014, 10.631], [-4.808, 4.808, 10.631], [-4.808, 8.014, 10.631], [-1.603, 4.808, 10.631], [-4.808, 1.603, 10.631], [-11.219, 4.808, 10.631], [1.603, 4.808, 10.631], [-1.603, 1.603, 10.631], [-9.615, 3.208, 11.935], [-9.627, 6.412, 11.928], [-6.405, 3.203, 11.899], [-6.412, 6.414, 11.899], [-3.191, 3.204, 11.928], [-3.203, 6.408, 11.935], [-0.003, 0.006, 11.953], [0.002, 3.206, 11.944], [0.006, 6.405, 11.953], [-8.029, 4.802, 13.221], [-8.028, 8.05, 13.249], [-4.789, 4.815, 13.221], [-4.806, 8.014, 13.236], [-1.577, 4.828, 13.29], [-4.791, 1.566, 13.25], [-11.241, 4.787, 13.291], [1.614, 4.834, 13.3], [-1.612, 1.575, 13.3], [-9.597, 3.203, 14.543], [-9.62, 6.401, 14.469], [-6.4, 3.192, 14.404], [-6.422, 6.426, 14.405], [-3.2, 3.217, 14.466], [-3.226, 6.417, 14.543], [3.222, 6.407, 14.644], [0.001, 3.206, 14.534], [-0.02, 6.414, 14.644], [-7.739, 4.718, 15.787], [-7.981, 7.754, 15.779], [-5.08, 4.895, 15.786], [-4.806, 8.016, 15.845], [-1.849, 4.781, 15.878], [-4.837, 1.87, 15.78], [-10.973, 4.838, 15.88], [1.533, 4.669, 15.824], [-1.534, 1.748, 15.823], [-11.223, 9.62, 17.776], [-9.988, 14.103, 17.827], [-12.492, 12.208, 17.796], [-14.464, 10.168, 17.87], [-13.331, 14.841, 17.877], [-15.628, 12.964, 17.744], [-17.637, 11.216, 18.354], [-16.429, 15.889, 17.741], [-18.73, 14.016, 17.875], [-20.803, 12.279, 17.871], [-19.567, 16.654, 17.8], [-9.252, 11.552, 17.826], [-9.635, 9.267, 20.243], [-8.526, 13.775, 20.209], [-10.724, 11.877, 20.207], [-12.82, 9.976, 20.244], [-11.758, 14.473, 20.226], [-13.914, 12.629, 20.194], [-15.985, 10.752, 20.327], [-14.976, 15.306, 20.247], [-17.094, 13.553, 20.245], [-19.292, 11.699, 20.325], [-18.158, 16.229, 20.194], [-20.313, 14.386, 20.224], [-11.232, 9.624, 22.61], [-10.164, 14.165, 22.61], [-12.301, 12.295, 22.61], [-14.438, 10.425, 22.61], [-13.369, 14.966, 22.61], [-15.506, 13.097, 22.61], [-17.643, 11.227, 22.61], [-16.575, 15.768, 22.61], [-18.712, 13.898, 22.61], [-20.849, 12.028, 22.61], [-19.78, 16.569, 22.61], [-9.095, 11.494, 22.61], [-9.63, 9.223, 24.941], [-8.561, 13.764, 24.941], [-10.698, 11.895, 24.941], [-12.835, 10.025, 24.941], [-11.766, 14.566, 24.941], [-13.904, 12.696, 24.941], [-16.04, 10.826, 24.941], [-14.972, 15.367, 24.941], [-17.109, 13.497, 24.941], [-19.246, 11.628, 24.941], [-18.177, 16.169, 24.941], [-20.314, 14.299, 24.941]]}, "structure_relaxed_by_DFT": {"cell_angstrom": [[3.205, 6.411, 0.0], [-12.822, 3.205, 0.0], [0.0, 0.0, 30.441]], "elements": ["Si", "Si", "Si", "Si", "Si", "Si", "Si", "Si", "Si", "W", "W", "W", "W", "W", "W", "W", "W", "W", "Si", "Si", "Si", "Si", "Si", "Si", "Si", "Si", "Si", "Si", "Si", "Si", "Si", "Si", "Si", "Si", "Si", "Si", "W", "W", "W", "W", "W", "W", "W", "W", "W", "Si", "Si", "Si", "Si", "Si", "Si", "Si", "Si", "Si", "Si", "Si", "Si", "Si", "Si", "Si", "Si", "Si", "Si", "W", "W", "W", "W", "W", "W", "W", "W", "W", "Si", "Si", "Si", "Si", "Si", "Si", "Si", "Si", "Si", "Nb", "Nb", "Nb", "Nb", "Nb", "Nb", "Nb", "Nb", "Nb", "Nb", "Nb", "Nb", "Nb", "Nb", "Nb", "Nb", "Nb", "Nb", "Nb", "Nb", "Nb", "Nb", "Nb", "Nb", "Nb", "Nb", "Nb", "Nb", "Nb", "Nb", "Nb", "Nb", "Nb", "Nb", "Nb", "Nb", "Nb", "Nb", "Nb", "Nb", "Nb", "Nb", "Nb", "Nb", "Nb", "Nb", "Nb", "Nb"], "positions_angstrom": [[-8.014, 4.808, 5.5], [-8.014, 8.013, 5.5], [-4.808, 4.808, 5.5], [-4.808, 8.013, 5.5], [-1.603, 4.808, 5.5], [-4.808, 1.603, 5.5], [-11.219, 4.808, 5.5], [1.602, 4.808, 5.5], [-1.603, 1.603, 5.5], [-9.616, 3.206, 6.761], [-9.616, 6.411, 6.761], [-6.411, 3.206, 6.761], [-6.411, 6.411, 6.761], [-3.206, 3.206, 6.761], [-3.206, 6.411, 6.761], [-0.0, 0.0, 6.761], [-0.0, 3.206, 6.761], [-0.0, 6.411, 6.761], [-8.014, 4.808, 8.028], [-8.014, 8.014, 8.028], [-4.808, 4.808, 8.028], [-4.808, 8.014, 8.028], [-1.603, 4.808, 8.028], [-4.808, 1.603, 8.028], [-11.219, 4.808, 8.028], [1.603, 4.808, 8.028], [-1.603, 1.603, 8.028], [-9.616, 3.206, 9.328], [-9.616, 6.411, 9.328], [-6.411, 3.206, 9.328], [-6.411, 6.411, 9.328], [-3.205, 3.206, 9.328], [-3.205, 6.411, 9.328], [0.0, 0.0, 9.328], [0.0, 3.206, 9.328], [0.0, 6.411, 9.328], [-8.014, 4.808, 10.631], [-8.014, 8.014, 10.631], [-4.808, 4.808, 10.631], [-4.808, 8.014, 10.631], [-1.603, 4.808, 10.631], [-4.808, 1.603, 10.631], [-11.219, 4.808, 10.631], [1.603, 4.808, 10.631], [-1.603, 1.603, 10.631], [-9.614, 3.207, 11.939], [-9.625, 6.408, 11.932], [-6.406, 3.209, 11.902], [-6.417, 6.408, 11.902], [-3.198, 3.208, 11.931], [-3.209, 6.41, 11.938], [-0.002, 0.007, 11.958], [-0.001, 3.206, 11.952], [0.002, 6.404, 11.958], [-8.035, 4.808, 13.212], [-8.021, 8.046, 13.239], [-4.788, 4.809, 13.211], [-4.809, 8.014, 13.222], [-1.579, 4.828, 13.288], [-4.803, 1.571, 13.238], [-11.244, 4.789, 13.288], [1.628, 4.83, 13.29], [-1.629, 1.581, 13.289], [-9.598, 3.198, 14.545], [-9.61, 6.399, 14.48], [-6.397, 3.199, 14.418], [-6.426, 6.418, 14.419], [-3.213, 3.217, 14.476], [-3.226, 6.42, 14.546], [3.23, 6.4, 14.683], [-0.002, 3.206, 14.535], [-0.028, 6.424, 14.684], [-7.755, 4.713, 15.782], [-7.985, 7.78, 15.751], [-5.068, 4.9, 15.78], [-4.808, 8.013, 15.807], [-1.88, 4.784, 15.883], [-4.84, 1.841, 15.751], [-10.951, 4.832, 15.881], [1.526, 4.671, 15.8], [-1.533, 1.743, 15.799], [-11.225, 9.619, 17.737], [-9.986, 14.077, 17.787], [-12.501, 12.226, 17.738], [-14.443, 10.121, 17.818], [-13.334, 14.842, 17.869], [-15.625, 12.915, 17.698], [-17.638, 11.221, 18.307], [-16.439, 15.94, 17.697], [-18.732, 14.013, 17.866], [-20.83, 12.322, 17.818], [-19.564, 16.63, 17.739], [-9.258, 11.572, 17.786], [-9.632, 9.265, 20.151], [-8.537, 13.785, 20.141], [-10.709, 11.869, 20.141], [-12.821, 9.977, 20.151], [-11.759, 14.471, 20.165], [-13.903, 12.603, 20.107], [-15.978, 10.74, 20.249], [-14.96, 15.308, 20.175], [-17.11, 13.547, 20.175], [-19.297, 11.706, 20.25], [-18.167, 16.254, 20.107], [-20.309, 14.386, 20.164], [-11.226, 9.621, 22.464], [-10.158, 14.162, 22.464], [-12.295, 12.292, 22.464], [-14.432, 10.422, 22.464], [-13.363, 14.963, 22.464], [-15.5, 13.094, 22.464], [-17.637, 11.224, 22.464], [-16.569, 15.765, 22.464], [-18.706, 13.895, 22.464], [-20.843, 12.025, 22.464], [-19.774, 16.566, 22.464], [-9.09, 11.491, 22.464], [-9.624, 9.22, 24.794], [-8.555, 13.761, 24.794], [-10.692, 11.892, 24.794], [-12.829, 10.022, 24.794], [-11.761, 14.563, 24.794], [-13.898, 12.693, 24.794], [-16.035, 10.823, 24.794], [-14.966, 15.364, 24.794], [-17.103, 13.494, 24.794], [-19.24, 11.624, 24.794], [-18.172, 16.166, 24.794], [-20.308, 14.296, 24.794]]}, "notes_on_the_results": {"warnings": ["By PET-MAD's energies of known phases, these two would react, by 0.47 eV an atom. This is their contact before any new phase has grown."]}, "run_times": ["search of a film's placings with PET-MAD (129 atoms): 67 s on 16 vCPUs (Intel Xeon).", "r²SCAN+rVV10 relaxation of a slab, 5 runs (48 to 129 atoms): 38 to 333 s each on 16 vCPUs (AMD EPYC, Intel Xeon)."]}